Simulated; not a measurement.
{"material": "Fm-3m HfB₁₂(110) on P4₂/mnm MoO₂(100)", "family": "joints between two conductors", "design": {"substrate": "MoO2 P4_2/mnm", "film": "HfB12", "fit": 1}, "method": "One abrupt interface between two stoichiometric slabs in vacuum, at 0 K, with the film strained to the substrate. Each crystal was relaxed beforehand in r²SCAN+rVV10 in VASP. The learned potential PET-MAD ranked its faces and endings, and with D3 chose the arrangement, and but for a ferromagnet set the film's thinning and inner displacements and each slab's far face, which DFT holds as they are. r²SCAN+rVV10 in our DFT code (PAW, 480 eV, dipole correction) relaxed up to 6 Å on each side of the interface, and the same atoms of each slab alone, for up to three pairs of endings. The values are those of the pair with the highest work of separation less what its two cuts cost in the potential.", "check_against_measurements": {"summary": "The works were compared with published values for 30 pairs. The 6 pairs of solid elements, whose values rest on estimated surface energies, were 0.27 J/m² off (root mean square), but the 24 of a metal on a carbide, nitride or boride, mostly measured as liquid drops and then raised by 28% (the median by which the solid metals' calculated surface energies exceed their liquids' measured surface tensions), were 1.3 J/m² too high on average, and their differences hardly beat predicting none (1.15 against 1.26 J/m²). The work functions of 41 faces, nearly all of elements, were 0.31 eV off, and 0.11 eV too low on average. Works between other compounds, and the distance, are unchecked. About a fifth of the library was added after this comparison: most of its magnets, ordered alloys and semimetals, every crystal of over 24 atoms, and those with Pr, Nd or a noble gas.", "properties": {"work of separation": {"bar": "missed, with an error in a change of 1.18 J/m², against a bar of 0.45 and 1.44 for predicting no change", "least_change_taken_as_resolved": "1.45 J/m²"}, "contact potential": {"bar": "missed, with an error in a change of 0.41 eV, against a bar of 0.30 and 0.82 for predicting no change", "least_change_taken_as_resolved": "0.45 eV"}}}, "warnings": ["Nothing tests whether the two crystals would react, or whether this interface could be grown. Other faces, endings or oxygen contents can give very different values."], "caution": "Some of these results are doubtful; see the notes after them.", "substrate": {"formula": "MoO2", "space_group": "P4_2/mnm", "lattice_lengths_A": [4.912, 4.912, 2.706], "face": "(100)", "cells_in_the_ending": 1, "outer_planes_before_relaxing": "O, Mo at 1.1 Å, O at 2.1 Å, O at 2.5 Å", "bare_work_function_eV": 6.28}, "film": {"formula": "HfB12", "space_group": "Fm-3m", "lattice_lengths_A": [7.364, 7.364, 7.364], "face": "(110)", "cells_in_the_ending": 1, "outer_planes_before_relaxing": "B₅, HfB₂ at 0.9 Å, B₅ at 1.8 Å, B₅ at 2.6 Å", "bare_work_function_eV": 5.0}, "fit": "2 cells of HfB₁₂(110) on 6 of MoO₂(100), with [1-10] along [001], in 79.7 Å² and 194 atoms; the film is strained by +3.9% and +0.1% in the plane and −0.1% along its normal", "values": {"work_of_separation_J_per_m2": 2.76, "shortest_distance_across_A": 1.28, "contact_potential_eV": -1.28}, "standard_errors": {"work_of_separation_J_per_m2": 0.18, "contact_potential_eV": 0.07, "shortest_distance_across_A": 0.05}, "definitions": {"work_of_separation_J_per_m2": "The energy to part the interface into two relaxed slabs, with the film still strained.", "shortest_distance_across_A": "The shortest distance between an atom of the substrate and one of the film.", "contact_potential_eV": "The film's work function less the substrate's, on the bare faces that join.", "standard_errors": "Rough allowances for tied endings, a field in a slab or charge in r²SCAN's bands. They aren't statistical, and leave out the method's own error."}, "search": ["the learned potential PET-MAD, with D3's dispersion, relaxed 30 placings of 3 pairs of endings, and has a work of separation of 2.62 J/m² for this one", "MoO₂ ends, before relaxing and in one cell of its face, in O, Mo at 1.1 Å, O at 2.1 Å, O at 2.5 Å", "HfB₁₂ ends, before relaxing and in one cell of its face, in B₅, HfB₂ at 0.9 Å, B₅ at 1.8 Å, B₅ at 2.6 Å"], "other_endings": ["in the same DFT with HfB₁₂ ending in B₅, B₅ at 0.9 Å, HfB₂ at 1.8 Å, B₅ at 2.6 Å, which ranks 0.08 J/m² behind: contact potential −1.14 eV and work of separation 2.41 J/m²", "in the same DFT with HfB₁₂ ending in HfB₂, B₅ at 0.9 Å, B₅ at 1.7 Å, HfB₂ at 2.6 Å, which ranks 0.41 J/m² behind: contact potential −1.70 eV and work of separation 1.94 J/m²", "another pair of endings ties with the first, in this ranking or in the potential's alone, so its values could have come first"], "bonding": "shortest distance across 1.28 Å (B–O, the film's atom first); contacts within 1.17 times their covalent radii and 0.7 Å of both atoms' shortest: B–O 7.5 per nm² at 1.28–1.44 Å, B–Mo 8.8 per nm² at 2.15–2.60 Å", "structure": {"cell_A": [[5.411, 0.0, 0.0], [0.0, 14.736, 0.0], [0.0, 0.0, 36.0]], "symbols": "O Mo O O Mo O O Mo O O Mo O O Mo O O Mo O O Mo O O Mo O O Mo O O Mo O O Mo O O Mo O O Mo O O Mo O O Mo O O Mo O O Mo O O Mo O O Mo O O Mo O O Mo O O Mo O O Mo O O Mo O O Mo O O Mo O O Mo O O Mo O O Mo O O Mo O B B B B B Hf B B B B B B B B B B B B Hf B B B B B B B B B B B B Hf B B B B B B B B B B B B Hf B B B B B B B B B B B B Hf B B B B B B B B B B B B Hf B B B B B B B B B B B B Hf B B B B B B B B B B B B Hf B B B B B B B", "substrate_atoms": 90, "positions_from_the_learned_potential_A": [[1.35, 0.17, 6.57], [5.41, 0.02, 7.91], [1.35, 3.78, 8.79], [0.0, 1.4, 9.16], [1.35, 2.44, 10.33], [5.41, 3.53, 11.33], [1.35, 1.07, 11.66], [0.0, 0.0, 12.75], [1.33, 3.81, 13.71], [5.37, 1.35, 14.08], [1.19, 2.52, 15.11], [5.35, 3.71, 16.12], [1.21, 1.09, 16.43], [0.06, 14.69, 17.55], [1.38, 3.38, 18.15], [1.35, 5.08, 6.57], [5.41, 4.93, 7.91], [1.35, 8.69, 8.79], [0.0, 6.31, 9.16], [1.35, 7.35, 10.33], [5.41, 8.44, 11.33], [1.35, 5.98, 11.66], [0.0, 4.91, 12.75], [1.38, 8.72, 13.81], [0.02, 6.31, 14.21], [1.49, 7.33, 15.24], [0.03, 8.42, 16.21], [1.37, 5.92, 16.76], [5.35, 4.88, 17.8], [1.25, 8.25, 18.61], [1.35, 10.0, 6.57], [5.41, 9.84, 7.91], [1.35, 13.6, 8.79], [0.0, 11.22, 9.16], [1.35, 12.27, 10.33], [5.41, 13.36, 11.33], [1.35, 10.89, 11.66], [0.0, 9.82, 12.75], [1.37, 13.66, 13.79], [0.01, 11.24, 14.2], [1.5, 12.3, 15.19], [0.01, 13.26, 16.22], [1.41, 10.96, 16.69], [0.11, 9.79, 17.55], [1.47, 13.24, 18.37], [4.05, 0.17, 6.57], [2.7, 0.02, 7.91], [4.06, 3.78, 8.79], [2.71, 1.4, 9.16], [4.06, 2.44, 10.33], [2.7, 3.53, 11.33], [4.06, 1.07, 11.66], [2.71, 0.0, 12.75], [4.09, 3.8, 13.72], [2.69, 1.43, 14.16], [4.16, 2.48, 15.16], [2.69, 3.52, 16.01], [4.05, 1.1, 16.75], [2.43, 0.14, 17.67], [4.11, 3.23, 18.28], [4.05, 5.08, 6.57], [2.7, 4.93, 7.91], [4.06, 8.69, 8.79], [2.71, 6.31, 9.16], [4.06, 7.35, 10.33], [2.7, 8.44, 11.33], [4.06, 5.98, 11.66], [2.71, 4.91, 12.75], [4.05, 8.73, 13.8], [2.71, 6.22, 14.15], [3.94, 7.37, 15.21], [2.72, 8.43, 16.33], [4.09, 6.01, 16.66], [2.85, 4.77, 17.61], [4.25, 8.48, 18.9], [4.05, 10.0, 6.57], [2.7, 9.84, 7.91], [4.06, 13.6, 8.79], [2.71, 11.22, 9.16], [4.06, 12.27, 10.33], [2.7, 13.36, 11.33], [4.06, 10.89, 11.66], [2.71, 9.82, 12.75], [4.04, 13.64, 13.78], [2.72, 11.17, 14.11], [3.94, 12.27, 15.21], [2.75, 13.47, 16.23], [4.06, 10.85, 16.63], [2.65, 9.82, 17.79], [3.96, 14.23, 18.92], [1.91, 13.42, 29.43], [1.22, 9.17, 28.91], [1.91, 10.52, 29.42], [1.22, 0.03, 28.9], [2.5, 11.97, 29.17], [0.58, 11.98, 27.72], [2.43, 0.92, 27.91], [4.16, 0.92, 27.78], [2.99, 11.97, 27.47], [5.11, 9.65, 27.5], [1.38, 14.43, 27.16], [5.12, 14.3, 27.5], [1.38, 9.51, 27.16], [4.11, 10.91, 26.61], [2.26, 13.23, 26.37], [4.11, 13.04, 26.6], [2.26, 10.71, 26.37], [0.18, 0.92, 26.42], [2.86, 0.92, 25.35], [4.97, 11.97, 25.47], [1.3, 11.97, 25.45], [0.3, 0.92, 24.73], [2.18, 13.24, 24.63], [3.96, 10.69, 24.73], [2.18, 10.7, 24.63], [3.96, 13.25, 24.73], [1.25, 14.41, 23.82], [4.8, 9.55, 23.8], [1.19, 9.53, 23.89], [4.84, 14.41, 23.86], [3.12, 11.96, 23.81], [0.47, 12.07, 23.08], [2.17, 0.91, 22.93], [3.92, 0.93, 22.97], [3.11, 11.92, 22.15], [4.63, 9.39, 21.93], [1.29, 14.38, 22.02], [4.86, 14.43, 22.06], [1.08, 9.53, 22.17], [3.67, 10.62, 21.03], [2.18, 13.16, 21.18], [3.95, 13.21, 21.37], [1.98, 10.7, 21.43], [0.44, 0.88, 21.07], [3.04, 0.87, 20.66], [4.77, 11.91, 20.47], [1.04, 11.82, 20.55], [0.92, 0.91, 19.42], [2.05, 12.5, 19.4], [3.64, 11.34, 19.28], [2.11, 10.71, 19.73], [3.71, 13.04, 19.69], [1.91, 6.05, 29.43], [1.22, 1.8, 28.91], [1.91, 3.16, 29.42], [1.22, 7.4, 28.9], [2.5, 4.6, 29.17], [0.58, 4.61, 27.72], [2.43, 8.29, 27.91], [4.16, 8.29, 27.78], [2.99, 4.6, 27.47], [5.11, 2.28, 27.5], [1.38, 7.06, 27.16], [5.12, 6.93, 27.5], [1.38, 2.15, 27.16], [4.11, 3.54, 26.61], [2.26, 5.86, 26.37], [4.11, 5.67, 26.6], [2.26, 3.34, 26.37], [0.18, 8.29, 26.42], [2.86, 8.29, 25.35], [4.97, 4.6, 25.47], [1.3, 4.6, 25.45], [0.3, 8.29, 24.73], [2.18, 5.88, 24.63], [3.96, 3.33, 24.73], [2.18, 3.33, 24.63], [3.96, 5.88, 24.73], [1.19, 7.03, 23.85], [4.84, 2.19, 23.81], [1.25, 2.15, 23.83], [4.79, 7.06, 23.82], [3.14, 4.61, 23.77], [0.55, 4.55, 23.07], [2.07, 8.29, 23.0], [3.79, 8.31, 23.0], [3.18, 4.64, 22.08], [4.82, 2.11, 21.96], [1.14, 7.06, 22.08], [4.68, 7.23, 21.98], [1.24, 2.18, 22.05], [3.84, 3.26, 21.13], [2.06, 5.91, 21.26], [3.8, 6.05, 21.1], [2.11, 3.38, 21.18], [0.35, 8.32, 21.13], [2.75, 8.32, 20.62], [4.82, 4.7, 20.55], [1.11, 4.64, 20.53], [0.15, 8.4, 19.45], [2.17, 5.54, 19.53], [3.83, 3.77, 19.5], [1.32, 2.23, 18.73], [3.9, 5.6, 19.4]], "relaxed_positions_A": [[1.35, 0.17, 6.57], [5.41, 0.02, 7.91], [1.35, 3.78, 8.79], [0.0, 1.4, 9.16], [1.35, 2.44, 10.33], [5.41, 3.53, 11.33], [1.35, 1.07, 11.66], [0.0, 0.0, 12.75], [1.32, 3.82, 13.71], [5.38, 1.35, 14.09], [1.19, 2.53, 15.14], [5.31, 3.76, 16.1], [1.29, 1.13, 16.48], [0.14, 14.72, 17.59], [1.36, 3.41, 18.17], [1.35, 5.08, 6.57], [5.41, 4.93, 7.91], [1.35, 8.69, 8.79], [0.0, 6.31, 9.16], [1.35, 7.35, 10.33], [5.41, 8.44, 11.33], [1.35, 5.98, 11.66], [0.0, 4.91, 12.75], [1.37, 8.73, 13.83], [-0.0, 6.32, 14.21], [1.49, 7.34, 15.25], [-0.0, 8.37, 16.21], [1.37, 5.93, 16.76], [5.35, 4.88, 17.73], [1.33, 8.38, 18.62], [1.35, 10.0, 6.57], [5.41, 9.84, 7.91], [1.35, 13.6, 8.79], [0.0, 11.22, 9.16], [1.35, 12.27, 10.33], [5.41, 13.36, 11.33], [1.35, 10.89, 11.66], [0.0, 9.82, 12.75], [1.38, 13.65, 13.81], [0.02, 11.24, 14.19], [1.49, 12.26, 15.23], [0.02, 13.24, 16.22], [1.41, 10.86, 16.72], [-0.1, 9.78, 17.48], [1.52, 13.24, 18.39], [4.05, 0.17, 6.57], [2.7, 0.02, 7.91], [4.06, 3.78, 8.79], [2.71, 1.4, 9.16], [4.06, 2.44, 10.33], [2.7, 3.53, 11.33], [4.06, 1.07, 11.66], [2.71, 0.0, 12.75], [4.08, 3.79, 13.72], [2.69, 1.44, 14.17], [4.16, 2.48, 15.17], [2.68, 3.54, 16.04], [4.12, 1.09, 16.72], [2.52, 0.06, 17.56], [4.07, 3.25, 18.33], [4.05, 5.08, 6.57], [2.7, 4.93, 7.91], [4.06, 8.69, 8.79], [2.71, 6.31, 9.16], [4.06, 7.35, 10.33], [2.7, 8.44, 11.33], [4.06, 5.98, 11.66], [2.71, 4.91, 12.75], [4.04, 8.73, 13.8], [2.7, 6.22, 14.14], [3.92, 7.37, 15.2], [2.71, 8.47, 16.32], [4.04, 6.06, 16.7], [2.85, 4.82, 17.65], [4.38, 8.56, 18.93], [4.05, 10.0, 6.57], [2.7, 9.84, 7.91], [4.06, 13.6, 8.79], [2.71, 11.22, 9.16], [4.06, 12.27, 10.33], [2.7, 13.36, 11.33], [4.06, 10.89, 11.66], [2.71, 9.82, 12.75], [4.05, 13.67, 13.78], [2.72, 11.18, 14.09], [3.95, 12.31, 15.15], [2.77, 13.46, 16.23], [4.05, 10.88, 16.53], [2.87, 9.84, 17.78], [3.98, 14.31, 18.97], [2.0, 13.41, 29.47], [1.31, 9.17, 28.96], [2.0, 10.52, 29.47], [1.31, 0.03, 28.95], [2.59, 11.97, 29.21], [0.66, 11.97, 27.77], [2.52, 0.91, 27.96], [4.24, 0.92, 27.82], [3.08, 11.97, 27.51], [5.2, 9.65, 27.55], [1.46, 14.43, 27.21], [5.2, 14.3, 27.55], [1.46, 9.51, 27.21], [4.2, 10.91, 26.65], [2.35, 13.23, 26.42], [4.2, 13.03, 26.65], [2.35, 10.71, 26.42], [0.27, 0.92, 26.47], [2.95, 0.92, 25.4], [5.05, 11.97, 25.52], [1.38, 11.97, 25.5], [0.38, 0.92, 24.78], [2.26, 13.24, 24.68], [4.05, 10.69, 24.78], [2.26, 10.69, 24.68], [4.05, 13.24, 24.78], [1.34, 14.4, 23.86], [4.88, 9.54, 23.84], [1.28, 9.53, 23.93], [4.91, 14.42, 23.91], [3.2, 11.96, 23.84], [0.45, 12.06, 23.17], [2.27, 0.91, 22.99], [4.01, 0.92, 23.02], [3.2, 11.92, 22.19], [4.74, 9.41, 21.96], [1.4, 14.37, 22.06], [4.98, 14.44, 22.12], [1.19, 9.5, 22.19], [3.78, 10.64, 21.06], [2.32, 13.19, 21.18], [4.07, 13.22, 21.42], [2.1, 10.67, 21.45], [0.54, 0.88, 21.12], [3.13, 0.89, 20.71], [4.91, 11.96, 20.45], [1.18, 11.81, 20.58], [0.96, 0.93, 19.45], [2.14, 12.54, 19.42], [3.77, 11.43, 19.3], [2.31, 10.73, 19.75], [3.78, 13.12, 19.75], [2.0, 6.04, 29.47], [1.31, 1.8, 28.96], [2.0, 3.15, 29.47], [1.31, 7.39, 28.95], [2.59, 4.6, 29.21], [0.66, 4.61, 27.77], [2.52, 8.28, 27.96], [4.24, 8.29, 27.82], [3.08, 4.6, 27.51], [5.2, 2.28, 27.55], [1.46, 7.06, 27.21], [5.2, 6.93, 27.55], [1.46, 2.14, 27.21], [4.2, 3.54, 26.65], [2.35, 5.86, 26.42], [4.2, 5.66, 26.65], [2.35, 3.34, 26.42], [0.27, 8.28, 26.47], [2.95, 8.28, 25.4], [5.05, 4.6, 25.52], [1.38, 4.6, 25.5], [0.38, 8.28, 24.78], [2.26, 5.87, 24.68], [4.05, 3.32, 24.78], [2.26, 3.33, 24.68], [4.05, 5.88, 24.78], [1.27, 7.01, 23.89], [4.92, 2.17, 23.88], [1.34, 2.15, 23.87], [4.85, 7.07, 23.89], [3.21, 4.6, 23.81], [0.51, 4.55, 23.16], [2.16, 8.27, 23.05], [3.88, 8.3, 23.02], [3.25, 4.62, 22.14], [4.94, 2.11, 22.03], [1.24, 7.06, 22.12], [4.8, 7.17, 22.05], [1.35, 2.17, 22.09], [3.98, 3.27, 21.21], [2.2, 5.9, 21.33], [3.94, 6.0, 21.2], [2.24, 3.34, 21.19], [0.42, 8.27, 21.17], [2.88, 8.28, 20.63], [5.0, 4.7, 20.53], [1.28, 4.61, 20.6], [0.27, 8.32, 19.49], [2.36, 5.58, 19.61], [3.91, 3.78, 19.57], [1.25, 2.32, 18.82], [4.06, 5.64, 19.42]], "largest_force_eV_per_A": 0.059}, "notes_on_the_results": {"known_limit": "The crystals have begun to react or mix, which the values include, where atoms have lost at least half of their shortest bonds to their own crystal and are bonded to the other: 1 B of HfB₁₂ (from B to O). A slab of a rutile whose metal atoms tend to pair can relax into the paired form, as MoO₂'s did throughout in one case, and the output doesn't test for that. Where a line on other endings gives only their values, their warnings weren't printed. Such an ending may have a field, charge in its bands, next to no gap or rearranged atoms, as about half of those in a test of junctions did.", "warnings": ["The interface has rearranged, moving an atom of B in HfB₁₂ by 1.6 Å. The work includes that, and another search could end elsewhere."]}, "run_times": ["structure search with the learned potential PET-MAD and D3 (194 atoms): 756 s on 16 vCPUs (AMD EPYC).", "r²SCAN+rVV10 relaxation of a slab in our DFT code, 7 runs (90 to 194 atoms): 173 to 902 s each on 16 vCPUs (AMD EPYC, Intel Xeon).", "r²SCAN+rVV10 single point of a slab in our DFT code, 7 runs (90 to 194 atoms): 31 to 221 s each on 16 vCPUs (AMD EPYC, Intel Xeon)."]}